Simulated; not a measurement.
{"formula": "La6InSe5", "space_group": "C2/m", "property": "electric field gradients and quadrupole couplings", "method": {"name": "r²SCAN+rVV10", "program": "dft", "known_error": "In our tests on 74 crystals, 83 quadrupole couplings of various elements lay typically 10% from the measured ones, and within 25% four times in five, though small ones can be far off."}, "notes": ["Spin–orbit coupling is left out, which can move the gradients at and beside In. In our tests it moved some heavy elements' by next to nothing, and Bi's in Bi₂Se₃ by over half."], "caution": "Some of these results are doubtful; see the notes after them.", "values": {"sites": null}, "structure": {"cell": {"a": 7.56, "b": 13.099, "c": 7.553, "beta": 109.5}, "sites": [["La", "4i", 0.2548, 0, 0.748], ["La", "8j", 0.2463, 0.3308, 0.7467], ["In", "2a", 0, 0, 0], ["Se", "2d", 0, 0.5, 0.5], ["Se", "4g", 0, 0.3331, 0], ["Se", "4h", 0, 0.1643, 0.5]], "relaxed_in": "r²SCAN+rVV10", "starting_structure": "a calculated one from the Alexandria database"}, "ground_state": {"method": "r²SCAN+rVV10", "program": "dft", "energy_above_hull_meV_per_atom": 29, "magnetic_order": "none"}, "notes_on_the_results": {"notes": ["The gradients are for atoms at rest. Vzz is the tensor's principal value of largest size, in 10²¹ V/m², and η its asymmetry. C_Q is the size of eQVzz/h, for ¹¹⁵In, which has spin 9/2 and Q = +772 mb (Stone, IAEA, INDC(NDS)-0833, 2021). A site's number counts its element's sites in the structure's order. None is given as a value, since a gradient at In didn't settle.", "The gradient at In didn't settle, since its Vzz of about −0.57 changes by 0.32 on a coarser mesh of k-points.", "Vzz at other sites: La1 −5.78, La2 −5.77, Se1 −2.45, Se2 +1.73, Se3 −1.39.", "At another element's site that isn't called unsure, a coarser mesh of k-points may change the gradient by up to a quarter, or by 0.04 × 10²¹ V/m² where it is small."]}, "run_times": {"this_property": ["r²SCAN+rVV10 single point with electric field gradients, 2 runs (12 atoms): 20 s (576 k-points) and 20 s (294 k-points) on 16 vCPUs (AMD EPYC)."]}}